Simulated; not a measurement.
{"formula": "TlAgCu2F8", "space_group": "I422", "property": "relaxed structure and formation energy", "method": {"name": "r²SCAN", "program": "our DFT code", "known_error": "On oxides and halides in our tests, it missed measured formation enthalpies by 0.07 eV per atom and volumes by 1% on average. Its competing phases and elements may have used any of our builds. Put on one zero, their energies agreed within 0.13 meV per atom in nine of ten, but about one magnetic run in fifty ended in another state."}, "notes": ["A learned potential took the relaxation's first steps, and DFT finished it. No distortion of lower symmetry was looked for, except any that an order of spins or orbitals brings, so the crystal may be unstable against one.", "The values with spin–orbit coupling rest on a further run, with no atom moved and the spins started along c. All the others leave it out. In our tests on six compounds, our DFT code and VASP differed by 0.01 eV per atom on average in the coupling's effect on the formation energy.", "The hull is built from a list of measured and predicted phases of these elements, in the same method. Most of those were relaxed by a learned potential and then loosely by DFT, which in a few left the potential's cell as it was.", "In our tests the cohesive energies of 22 transition metals missed by 0.4 eV per atom on average, and a compound carries its elements' errors in proportion.", "Without spin–orbit coupling, which lowers free atoms of Tl, Pb, Bi and Po, the cohesive energy is too high.", "Through its 8 F, Tl shares edges with 4 Ag, and corners with 8 Cu. Through its 8 F, Ag shares edges with 4 Tl, and corners with 8 Cu. Through its 4 F, Cu shares corners with 4 Tl and 4 Ag.", "The formation energy is relative to hcp Tl, fcc Ag, fcc Cu and F₂ molecules.", "Our list of phases has no other structure of this formula, so none was compared.", "Its gap is called direct or indirect in the zone of the magnetic cell, which is twice as large as the crystal's primitive cell and folds its bands.", "With spin–orbit coupling a gap in r²SCAN is usually too narrow, so it needn't be nearer the real one than the gap without.", "r²SCAN can choose the wrong magnetic order, or give one to a crystal that really has none."], "caution": "Some of these results are doubtful; see the notes after them.", "structure": {"cell": {"a": 5.47, "c": 10.235}, "sites": [["Tl", "2a", 0, 0, 0], ["Ag", "2b", 0, 0, 0.5], ["Cu", "4d", 0, 0.5, 0.25], ["F", "16k", 0.161, 0.3071, 0.1229]], "relaxed_in": "r²SCAN", "before_relaxation": {"source": "a calculated one, made by putting other elements into a structure from the Materials Project or the Crystallography Open Database and relaxing it with the learned potential PET-OMat", "space_group": "I422", "cell": {"a": 5.545, "c": 10.447}, "sites": [["Tl", "2a", 0, 0, 0], ["Ag", "2b", 0, 0, 0.5], ["Cu", "4d", 0, 0.5, 0.25], ["F", "16k", 0.1622, 0.3107, 0.1227]]}}, "values": {"formation_energy_eV_per_atom": -1.789, "energy_above_hull_meV_per_atom": 1, "cohesive_energy_eV_per_atom": 3.44, "band_gap_eV": 1.01, "gap_is_direct": true, "least_direct_gap_eV": 1.01, "density_g_per_cm3": 6.41, "volume_Å3_per_atom": 12.76, "magnetic_order": "antiferromagnetic", "kind_of_order_is_decided_in_this_method": true, "net_moment_μB_per_formula_unit": 0.0, "formation_energy_with_spin_orbit_eV_per_atom": -1.776, "band_gap_with_spin_orbit_eV": 0.89, "dimensions_of_bonding": 3, "is_polar": false, "nearest_neighbours_Å": {"Cu–F": 1.89, "Tl–F": 2.28, "Ag–F": 2.48}, "neighbours": {"Tl": "8 F at 2.28 Å [TlF₈ square antiprism]", "Ag": "8 F at 2.48 Å", "Cu": "4 F at 1.89 Å [CuF₄ square]", "F": "1 Cu at 1.89 Å, 1 Tl at 2.28 Å and 1 Ag at 2.48 Å"}, "shortest_distances_of_other_pairs_Å": {"Tl–Cu": 3.75, "Ag–Cu": 3.75, "Tl–Ag": 3.87, "Cu–Cu": 3.87}, "lowest_mixture_of_other_formulas": [{"formula": "CuF2", "space_group": "P2_1/c", "share_of_atoms": 0.5, "formation_energy_eV_per_atom": -1.833, "structure_is_from": "the Materials Project"}, {"formula": "TlAg2F5", "space_group": "Pnma", "share_of_atoms": 0.333, "formation_energy_eV_per_atom": -1.617, "structure_is_from": "Alexandria"}, {"formula": "TlF3", "space_group": "Pnma", "share_of_atoms": 0.167, "formation_energy_eV_per_atom": -2.006, "structure_is_from": "the Materials Project"}], "energy_above_that_mixture_meV_per_atom": 1}, "notes_on_the_results": {"notes": ["Without a U, the gap in r²SCAN of a compound with moments on an open d shell can be several times too narrow."]}, "run_times": {"relaxation_and_ground_state": ["The learned potential PET-MAD, first guess at the structure, which DFT may not use (12 atoms): 12 s on 4 vCPUs (AMD EPYC).", "Our DFT code, r²SCAN single point, 8 runs: from 10 s (12 atoms, 147 k-points, light settings) to 51 s (24 atoms, 64 k-points, spin-polarised, light settings) on 4 vCPUs (Intel Xeon), summing to 3.7 min.", "Our DFT code, r²SCAN single point, 4 runs (24 atoms, 64 k-points, spin-polarised, light settings): 15 to 25 s each on 16 vCPUs (Intel Xeon), summing to 77 s.", "Our DFT code, r²SCAN relaxation, 5 runs (spin-polarised): from 11 s (12 atoms, 245 k-points, 2 steps) to 29 s (24 atoms, 128 k-points, 3 steps) on 16 vCPUs (Intel Xeon), summing to 89 s.", "Our DFT code, r²SCAN single point with band energies, 2 runs (24 atoms, 128 k-points, spin-polarised): 21 s (bands at 43 k-points) and 25 s (bands at 3 k-points) on 16 vCPUs.", "Our DFT code, r²SCAN single point with band energies (24 atoms, 18 k-points, bands at 10 k-points, spin-polarised): 39 s on 4 vCPUs (Intel Xeon).", "Our DFT code, r²SCAN+SOC single point with band energies, 2 runs (24 atoms, 18 k-points): 9 s (bands at 10 k-points) and 32 s (with a search for the band edges over many further k-points) on 16 vCPUs.", "Together these used 86 vCPU-minutes."]}}